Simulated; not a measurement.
{"formula": "La3Ni2Ge4", "space_group": "C2/m", "property": "relaxed structure and formation energy", "method": {"name": "r²SCAN", "program": "dft", "known_error": "On alloys and other crystals with few anions or none in our tests, it missed measured formation enthalpies by 0.05 eV per atom and volumes by 1.5% on average."}, "notes": ["A learned potential took the relaxation's first steps, and DFT finished it. No distortion of lower symmetry was looked for, except any that an order of spins or orbitals brings, so the crystal may be unstable against one.", "The hull is built from a list of measured and predicted phases of these elements, in the same method. Most of those were relaxed by a learned potential and then loosely by DFT, which in a few left the potential's cell as it was.", "In our tests the cohesive energies of 22 transition metals missed by 0.4 eV per atom on average, and a compound carries its elements' errors in proportion.", "The states at the Fermi level are averaged over about 0.1 eV.", "A label such as La1 counts that element's sites, in the structure's order.", "The formation energy is relative to double hcp La, ferromagnetic fcc Ni and diamond Ge.", "Our list of phases has no other structure of this formula, so none was compared."], "structure": {"cell": {"a": 11.346, "b": 4.203, "c": 8.426, "beta": 98.75}, "sites": [["La", "2a", 0, 0, 0], ["La", "4i", 0.339, 0, 0.3395], ["Ni", "4i", 0.3938, 0, 0.7202], ["Ge", "4i", 0.0598, 0, 0.3791], ["Ge", "4i", 0.2797, 0, 0.9264]], "relaxed_in": "r²SCAN", "before_relaxation": {"source": "a calculated one from the Alexandria database", "space_group": "C2/m", "cell": {"a": 11.321, "b": 4.248, "c": 8.435, "beta": 99.45}, "sites": [["La", "2a", 0, 0, 0], ["La", "4i", 0.3383, 0, 0.3395], ["Ni", "4i", 0.3955, 0, 0.7202], ["Ge", "4i", 0.0594, 0, 0.3798], ["Ge", "4i", 0.2791, 0, 0.9268]]}}, "values": {"formation_energy_eV_per_atom": -0.847, "energy_above_hull_meV_per_atom": 0, "cohesive_energy_eV_per_atom": 4.92, "band_gap_eV": 0.0, "states_at_fermi_level_per_eV_per_atom": 0.57, "unenhanced_sommerfeld_coefficient_mJ_per_K2_per_mol_of_atoms": 1.35, "density_g_per_cm3": 6.9, "volume_Å3_per_atom": 22.06, "magnetic_order": "none", "dimensions_of_bonding": 3, "is_polar": false, "nearest_neighbours_Å": {"Ni–Ge": 2.32, "La–Ni": 3.15, "La–Ge": 3.16}, "neighbours": {"La1": "8 Ge (2 at 3.16, 4 at 3.25 and 2 at 3.32 Å) and 4 Ni at 3.25 Å", "La2": "4 Ni (1 at 3.15, 1 at 3.17 and 2 at 3.35 Å) and 8 Ge at 3.21 to 3.44 Å", "Ni": "3 Ge (1 at 2.32 and 2 at 2.35 Å) and 6 La at 3.15 to 3.35 Å", "Ge1": "2 Ni at 2.35 Å (127° apart), 1 Ge at 2.61 Å and 6 La (1 at 3.16, 3 at 3.24 and 2 at 3.25 Å)", "Ge2": "1 Ni at 2.32 Å, 2 Ge at 2.58 Å and 6 La at 3.21 to 3.44 Å"}, "lowest_mixture_of_other_formulas": [{"formula": "La2NiGe3", "space_group": "P6/mmm", "share_of_atoms": 0.667, "formation_energy_eV_per_atom": -0.878, "structure_is_by_analogy": true}, {"formula": "LaNiGe", "space_group": "I4_1md", "share_of_atoms": 0.333, "formation_energy_eV_per_atom": -0.765, "structure_is_by_analogy": true}], "energy_above_that_mixture_meV_per_atom": -7}, "notes_on_the_results": {"notes": ["The relaxed crystal is itself among the listed phases, one from Alexandria.", "No lower state came from starting with parallel or opposed spins."]}, "run_times": {"relaxation_and_ground_state": ["The learned potential PET-OMat, first guess at the structure, which DFT may not use (9 atoms): 10 s on 4 vCPUs (AMD EPYC).", "r²SCAN single point, 4 runs (9 atoms): from 17 s (240 k-points, light settings) to 62 s (48 k-points, spin-polarised) on 4 vCPUs, summing to 2.1 min.", "r²SCAN single point, 9 runs: from 11 s (9 atoms, 200 k-points, spin-polarised, light settings) to 3.0 min (18 atoms, 120 k-points, spin-polarised, light settings) on 16 vCPUs, summing to 10 min.", "r²SCAN relaxation (9 atoms, 200 k-points, 6 steps): 56 s on 16 vCPUs (AMD EPYC).", "r²SCAN single point with band energies (9 atoms, 240 k-points, bands at 347 k-points): 17 s on 16 vCPUs (AMD EPYC).", "Together these used 3.1 vCPU-hours."]}}